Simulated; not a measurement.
{"formula": "Li2CeSc2Se6", "space_group": "C2/m", "property": "orbital make-up of the electronic states", "method": {"name": "r²SCAN, with Löwdin's projections of the states", "program": "our DFT code", "known_error": "In our tests on 61 crystals, our DFT code and VASP agreed within 0.05 eV on a centre and 1 point on a share nine times in ten, but another choice of orbitals often changes a share by 10 to 60% of itself, and typically moves a centre by 0.1 eV, or by 0.3 for an early metal's d and 0.7 for a metal's p."}, "notes": ["Our DFT code projects the states on free atoms' orbitals, made orthogonal by Löwdin's method, and our own script averages over energy, so counts and shares are approximate.", "A shell's centre is the mean energy of the middle 80% of its filled states, over all its element's atoms, and its marks are the means around their 10% and 90% points. Its count includes its share of the bonds, so a formally empty shell has one too.", "The shares of the highest filled and the lowest empty state are means over any states that are degenerate with them. Those within 0.3 eV can differ, since a flatter band nearby can outweigh that state.", "The rest of the states lies in shells that aren't named, such as most elements' outer s, or in no orbital, as between the atoms. Most metals' empty p shells aren't projected on, so their neighbours' counts and shares take in part of that weight.", "The d shells of Ce and Sc are wide enough to take in part of the neighbours' states, so their weight in the filled states can be too high.", "These states are calculated without spin–orbit coupling, which would split Ce 4f and Se 4p.", "The remaining notes are on the crystal's structure and ground state.", "r²SCAN leaves the 4f electron of trivalent Ce at the Fermi level, which can make an insulator a metal. A partly filled 4f shell has several states in r²SCAN, and a calculation can end in one that is up to 0.1 eV per atom above the lowest."], "caution": "The crystal's structure or ground state is in some doubt; see the notes after the results.", "values": {"filled_shells": {"Ce 5d": {"electrons_per_atom": 2.2, "centre_eV": null, "lower_mark_eV": null, "upper_mark_eV": -1.1}, "Ce 4f": {"electrons_per_atom": 1.0, "centre_eV": -0.7, "lower_mark_eV": -1.9, "upper_mark_eV": -0.2}, "Sc 3d": {"electrons_per_atom": 1.6, "centre_eV": null, "lower_mark_eV": null, "upper_mark_eV": -0.9}, "Se 4p": {"electrons_per_atom": 4.7, "centre_eV": -1.73, "lower_mark_eV": -3.1, "upper_mark_eV": -0.5}}, "shares_within_0.3_eV_of_the_valence_band_top_percent": {"Se 4p": 79, "Ce 4f": 17, "Sc 3d": 2, "Ce 5d": 1, "the rest": 2}, "shares_within_0.3_eV_of_the_conduction_band_bottom_percent": {"Ce 4f": 94, "Se 4p": 3, "Sc 3d": 2, "the rest": 1}, "shares_of_the_highest_filled_state_percent": {"Se 4p": 77, "Ce 4f": 21, "Sc 3d": 1, "the rest": 1}, "shares_of_the_lowest_empty_state_percent": {"Ce 4f": 98, "Sc 3d": 1}}, "structure": {"cell": {"a": 6.831, "b": 11.916, "c": 6.818, "beta": 109.6}, "sites": [["Li", "4g", 0, 0.1672, 0], ["Ce", "2c", 0, 0, 0.5], ["Sc", "4h", 0, 0.3338, 0.5], ["Se", "4i", 0.2636, 0, 0.2578], ["Se", "8j", 0.2497, 0.3253, 0.2589]], "relaxed_in": "r²SCAN", "starting_structure": "a calculated one from the Alexandria database"}, "ground_state": {"method": "r²SCAN", "program": "our DFT code", "energy_above_hull_meV_per_atom": 54, "magnetic_order": "none"}, "notes_on_the_results": {"notes": ["Part of Ce 5d lies far down, among the s bands, which pull its lower mark down to −11.7 eV, and can pull its centre too, which comes out at −3.17 eV, so neither is given as a value.", "Part of Sc 3d lies far down, among the s bands, which pull its lower mark down to −7.4 eV, and can pull its centre too, which comes out at −1.91 eV, so neither is given as a value.", "Energies are from the valence-band top, and states are counted down to −12 eV, or −17 for Ce 5d, Sc 3d and Se 4p. A shell may have gaps between its marks, so its centre is a mean and needn't be a level. Weight in a distant band can pull a mark far out, and the centre too.", "The remaining notes are on the crystal's structure and ground state.", "At its size, the gap in r²SCAN is typically 20 to 40% too narrow, by our tests, and can be under half the real one.", "Its Ce comes out tetravalent, with no moment, which is doubtful in a compound without N, O, F or Cl: in our tests Ce was trivalent in all 30 such compounds that had a gap and a measured structure, though most of their formulas ask for that. So the real crystal, if it exists, may have moments on Ce, and then a narrower gap or none, whatever the method's usual error."]}, "run_times": {"this_property": ["Our DFT code, r²SCAN single point with density of states (11 atoms, 5×5×5 k-mesh, 900-point k-mesh for the density of states): 64 s on 16 vCPUs (Intel Xeon)."]}}